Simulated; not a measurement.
{"formula": "Pd8CuAs2", "space_group": "Cm", "property": "plasma frequency and Fermi velocity", "method": {"name": "r²SCAN", "program": "The DFT code and BoltzTraP2 26.3.1", "known_error": "In our tests on 28 metals, its plasma frequencies missed the measured ones by 13% in the median and were mostly too high, most of all in the magnets Fe and FeSn, at 1.7 and 2.6 times the measured."}, "notes": ["BoltzTraP2 interpolated the bands from 384 irreducible k-points. The sums over the Fermi surface are at 300 K, without spin–orbit coupling. The plasma frequency is Drude's, unscreened. All electrons are taken to have one mean free path λ, which isn't calculated. Correlations that make electrons heavier are left out."], "structure": {"cell": {"a": 6.95, "b": 12.671, "c": 4.688, "beta": 126.19}, "sites": [["Pd", "2a", 0, 0, 0], ["Pd", "2a", 0.2319, 0, 0.7151], ["Pd", "4b", 0.1075, 0.3854, 0.7724], ["Pd", "4b", 0.39, 0.1936, 0.0719], ["Pd", "4b", 0.4004, 0.3306, 0.5483], ["Cu", "2a", 0.6422, 0, 0.3066], ["As", "4b", 0.1783, 0.16, 0.359]], "relaxed_in": "r²SCAN", "starting_structure": "a calculated one from the Alexandria database"}, "values": {"plasma_frequency_eV": 3.4, "rms_fermi_velocity_1e5_m_per_s": 3.92, "resistivity_times_mean_free_path_1e-16_ohm_m2": 17.8, "lowest_plasma_frequency_eV": 2.88, "highest_plasma_frequency_eV": 4.12, "resistivity_times_mean_free_path_along_best_axis_1e-16_ohm_m2": 12.9, "resistivity_times_mean_free_path_along_worst_axis_1e-16_ohm_m2": 24.4}, "ground_state": {"method": "r²SCAN", "program": "dft", "energy_above_hull_meV_per_atom": 48, "magnetic_order": "none"}, "notes_on_the_results": {"notes": ["The plasma frequency is 4.12 eV at 8° from c, 3.06 along b and 2.88 at 8° from the normal to the bc plane, with a root mean square of 3.40. On their own k-mesh, these sums have 0.44 states per eV and atom at the Fermi level.", "The resistivity times λ is 12.9 × 10⁻¹⁶ Ω m² at 9° from c, 20.2 along b and 24.4 at 9° from the normal to the bc plane, with a harmonic mean of 17.8."]}, "run_times": {"this_property": ["r²SCAN single point with band energies, 3 runs (11 atoms, 270 k-points): from 15 s (bands at 139 k-points) to 57 s (bands at 320 k-points) on 16 vCPUs, summing to 1.8 min.", "BoltzTraP2, band interpolation and Boltzmann transport, 2 runs (11 atoms, 5 bands): 4 s (139 irreducible k-points) and 4 s (384 irreducible k-points) on 4 vCPUs (AMD EPYC).", "Together these used 29 vCPU-minutes."]}}